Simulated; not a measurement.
{"step": "Pt(CH2)(CH3)* → Pt(CH3)* + CH2*", "face": "PtSi(011)", "about": "Part of a network of reactions for the thermal atomic layer deposition of PtSi on itself. The slab was cut from the crystal at rev-vdW-DF2's lattice (a = 5.657, b = 3.626, c = 5.967 Å), and is 8.2 Å thick, with its lowest 50% of atoms held and Si outermost. In rev-vdW-DF2 it had the lowest surface energy of 37 endings of 9 low-index faces that aren't polar, each in its smallest cell, at chemical potentials midway between those of the film's equilibria with its two neighbouring solids. In rev-vdW-DF2's tests of this slab with Cl, CO and an adatom, a finer k-mesh than the energies' moved an energy of adsorption by up to 0.02 eV (1.4%), and more held layers by 0.11 eV (9.7%), where the percentages are of those energies' mean size.", "method": "Plane-wave PAW DFT in our DFT code. rev-vdW-DF2 made the structures and vibrations, from starts that learned potentials proposed, and r²SCAN+rVV10, optB88-vdW and RPBE are single points on those structures. optB88-vdW is close kin to rev-vdW-DF2, so their agreement shows little, and RPBE has no dispersion, so it binds large fragments too weakly. A star marks what is adsorbed. Each fragment is alone in its cell on a clean face, where a film that grows is crowded and rough. Energies are electronic, with no zero-point energy unless they say so. The slab is Pt48Si48, with its lowest 48 atoms held, in a cell of 1.58 nm² by 25 Å, with a dipole correction. Its k-mesh is 2×2 shifted for structures and 2×2 shifted for energies, which are extrapolated from a Gaussian smearing of 0.2 eV. Each energy had a search for lower electronic states. rev-vdW-DF2's also tested for a magnet, and the other methods have spin only where it found one. Wavenumbers are with the slab held still, so by the reduced mass the stretch of a bond to one of its atoms is too low, by up to about half where that atom is much the lighter. Reactants and products are each at their lowest found, and apart, from runs that aren't among those timed here. Atoms count as bonded within 1.22 times the sum of their covalent radii plus 0.1 Å, and hollows of different stacking aren't told apart.", "search": "The learned potential PET-MAD began 18 scans and 40 guesses with the bonds half made, and refined the lowest, which it also tried at 24 other places. Another learned potential climbed from 32 copies of the lowest tops. DFT tried 3 of the lowest paths, and a lower one may exist. Moves between sites and conformers are taken to be faster than the step. One calculator jumped between all these structures, which is the likely cause of any warning on its trajectory's energy.", "known_errors": ["Against 15 barriers of small molecules on Ru, Rh, Ir and NiAl, derived from measurements (three are those of functionals that match molecular beams, one of them RPBE), the mean absolute error was 0.41 eV (46% of the mean size) in rev-vdW-DF2, 0.50 (55%) in r²SCAN+rVV10, 0.35 (39%) in optB88-vdW and 0.16 (18%) in RPBE. On average rev-vdW-DF2 put the 7 from the gas 0.56 eV (77%) too low, the 5 splittings on the surface 0.29 eV (31%) too low and the 3 recombinations 0.28 eV (22%) too high. In rev-vdW-DF2, 29 differences between them of over 0.2 eV (0.87 on average) were 58% off, and 86% had the right sign. So rev-vdW-DF2 missed our pass mark (0.2 eV and 25%, with differences under 50% off and 85% right in sign). RPBE met it. Trends between faces are barely tested. No measured case had a halogen, a precursor or a large ligand, or was on Mo or a silicide.", "In all 26 whole reactions that were checked against tabulated enthalpies (of metal halides, carbonyls and RuO₄), all four methods put the way from the gaseous precursor to the film too far uphill, by a mean 1.6 to 1.9 eV a molecule (47% to 57% of the mean size). Their spread doesn't show this error, and how it's shared among the steps is unknown.", "A random 162 steps were searched again on PET-MAD alone, about three times as hard and from another seed. In rev-vdW-DF2 its top was over 0.1 eV lower (about 14% of a typical barrier) in 24, and that much higher in 11. Only 10 of the lower ones were converged saddles that lead to the products, and those were at most 0.5 eV lower.", "As a test of the program alone, VASP made r²SCAN+rVV10 single points on the same structures for 1099 steps of smaller fragments without spin. Its barriers differed from our DFT code's by a mean 0.004 eV (0.6% of their mean size), and by at most 0.03."], "outcome": "The top is a saddle that was converged on DFT's forces, with a negative curvature along its mode. DFT relaxations from its two sides gave the structures before and after it. Those could stop at 0.05 eV/Å, so either may be a shelf and no true minimum.", "top_above_the_reactants_eV": {"rev-vdW-DF2": 0.43, "r²SCAN+rVV10": 0.44, "optB88-vdW": 0.46, "RPBE": 0.43, "range": "0.03 eV, 7% of their mean size (0.03 eV without RPBE)"}, "reaction_energy_eV": {"rev-vdW-DF2": 0.0, "r²SCAN+rVV10": 0.0, "optB88-vdW": 0.06, "RPBE": -0.03, "range": "0.09 eV, of values near zero (0.06 eV without RPBE)", "signs": "too near zero to tell"}, "rates": {"about": "By transition-state theory, at kT/h over the highest in free energy of the top and the two sides, with no tunnelling, diffusion or count of equivalent paths. Where two fragments meet, a constant is per site, and is to be multiplied by both coverages. The adsorbate's atoms vibrate harmonically on a rigid slab, with imaginary modes and those under 50 cm⁻¹ raised to that, which understates the entropy of what is loosely bound.", "°C": [200, 300, 400], "forward": {"rev-vdW-DF2_zero_point_change_to_the_top_eV": -0.02, "rev-vdW-DF2_prefactor_over_the_top_at_300_°C_per_s": "5.6e+12", "log10_rate_constant_per_s": {"rev-vdW-DF2": [8.4, 9.2, 9.7], "r²SCAN+rVV10": [8.3, 9.1, 9.7], "optB88-vdW": [8.0, 8.8, 9.5], "RPBE": [8.4, 9.2, 9.7], "range": [0.4, 0.4, 0.2], "range_without_RPBE": [0.4, 0.4, 0.2]}}, "backward": {"rev-vdW-DF2_zero_point_change_to_the_top_eV": -0.03, "rev-vdW-DF2_prefactor_over_the_top_at_300_°C_per_s": "6.5e+12", "log10_rate_constant_per_s": {"rev-vdW-DF2": [8.5, 9.3, 9.9], "r²SCAN+rVV10": [8.4, 9.2, 9.8], "optB88-vdW": [8.7, 9.5, 10.0], "RPBE": [8.3, 9.1, 9.7], "range": [0.4, 0.4, 0.3], "range_without_RPBE": [0.3, 0.3, 0.2]}}}, "in_rev-vdW-DF2": {"apart": {"Pt(CH2)(CH3)*": "Pt to 1 Pt and 2 Si; C to 1 Si", "Pt(CH3)*": "Pt to 2 Pt and 2 Si", "CH2*": "C to 1 Pt and 1 Si"}, "along_the_path": {"before": {"eV_against_the_top_on_the_structures_mesh": -0.38, "parting_Pt1–C2_Å": 2.14, "bonded": "Pt to 2 Pt and 2 Si; C to 1 Si"}, "top": {"eV_against_the_top_on_the_structures_mesh": 0.0, "parting_Pt1–C2_Å": 2.75, "bonded": "Pt to 2 Pt and 2 Si; C to 1 Si"}, "after": {"eV_against_the_top_on_the_structures_mesh": -0.15, "parting_Pt1–C2_Å": 3.34, "bonded": "Pt to 2 Pt and 2 Si; C to 1 Pt and 1 Si"}}, "at_the_top": {"bonds_to_the_slab_Å": {"Pt1–Si(s)": [2.26, 2.37], "Pt1–Pt(s)": [2.88, 2.98], "C2–Si(s)": [1.82]}, "own_bonds_Å": {"C2–H3": 1.09, "C2–H4": 1.09, "Pt1–C5": 2.06, "C5–H6": 1.1, "C5–H7": 1.1, "C5–H8": 1.1}, "bader_charge_e": -1.45, "bader_charges_e": {"Pt1": -0.58, "C2": -0.88, "H3": 0.06, "H4": 0.07, "C5": -0.14, "H6": 0.01, "H7": 0.01, "H8": 0.01}, "work_function_eV": {"clean": 5.07, "with_it": 4.96}, "d_band_centre_of_the_bonded_atoms_when_clean_eV": -3.4, "largest_move_of_a_slab_atom_Å": 0.1, "wavenumbers_cm-1": "176i 42 68 82 87 125 148 153 529 585 631 665 719 727 747 1165 1318 1384 1400 2929 3012 3026 3031 3127", "structure_Å": "Pt1 0.00 0.00 1.43; C2 -2.25 -1.58 1.40; H3 -2.17 -2.39 2.12; H4 -2.98 -0.80 1.64; C5 0.87 -0.48 3.24; H6 0.21 -1.19 3.76; H7 0.96 0.45 3.83; H8 1.86 -0.92 3.09; Pt(s) -0.97 0.78 -1.16; Pt(s) 1.12 -1.21 -1.04; Si(s) -1.15 -1.46 -0.04; Si(s) 1.30 1.15 -0.01"}}, "run_times": ["a search for a fragment's poses with the learned potential PET-MAD (104 atoms): 994 s on 16 vCPUs (Intel Xeon).", "a search for a step's saddles with the learned potential PET-MAD (104 atoms): 515 s on 16 vCPUs (AMD EPYC).", "rev-vdW-DF2 search for a saddle and its ends in our DFT code, with the learned potential PET-MAD choosing the steps, 2 runs (104 atoms): 790 to 863 s each on 16 vCPUs (AMD EPYC, Intel Xeon).", "rev-vdW-DF2 relaxation of a slab in our DFT code (96 atoms): 43 s on 16 vCPUs (AMD EPYC).", "rev-vdW-DF2 single point on a slab in our DFT code, with a search for lower electronic states, 3 runs (96 to 104 atoms): 25 to 352 s each on 16 vCPUs (AMD EPYC).", "r²SCAN+rVV10 single point on a slab in our DFT code, with a search for lower electronic states, 2 runs (96 to 104 atoms): 137 to 158 s each on 16 vCPUs (AMD EPYC).", "optB88-vdW single point on a slab in our DFT code, with a search for lower electronic states, 2 runs (96 to 104 atoms): 42 to 54 s each on 16 vCPUs (AMD EPYC).", "RPBE single point on a slab in our DFT code, with a search for lower electronic states, 2 runs (96 to 104 atoms): 25 to 36 s each on 16 vCPUs (AMD EPYC).", "searches for saddles and their ends with a learned potential, and not DFT (104 atoms): 8 s on one shared H100.", "rev-vdW-DF2 force constants of an adsorbate by finite differences in our DFT code, 2 runs (104 atoms): 613 to 628 s each on 16 vCPUs (AMD EPYC)."]}